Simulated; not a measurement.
{"formula": "SnS2", "space_group": "P6_3mc", "property": "point defect", "of": {"defect": "Nb on Sn's site"}, "method": {"name": "HSE06 supercell at one k-point, with the atoms held where r²SCAN+rVV10 left them after a search in PBEsol, and corrected for its size, with a higher spin's energy counted from its closed shell's by a second code", "program": "VASP 6.6.1, with our DFT code for the band gap and the permittivities, our DFT code for the energy of a higher spin against its closed shell, and pydefect 0.10.1 for the correction", "known_error": "Twenty donors' levels were 0.13 eV from measured ones on average, but the eight deeper than 0.1 eV were 0.3 off and the worst 1.2. None of those checks against measurement had a state whose energy was counted from its closed shell's by a second code, as one is here."}, "notes": ["Charges from +1 to −3 were calculated, in a supercell of 54 atoms whose images lie 11.0 Å apart. There, at one mean-value k-point, away from Γ, VASP relaxed 16 defect structures with PBEsol, and then, with r²SCAN+rVV10, the best at each charge that the defect held. A relaxation stops, often at its first step in the second functional, once it is predicted to gain under 4 meV more in the first or 8 meV in the second, and that gain is counted. One that runs out of steps may have up to 50 meV left. The size correction (after Kumagai and Oba) uses a static permittivity of 5.5 to 16.8 by axis.", "VASP then ran HSE06 on three of the defect's structures and on the perfect cell, with the atoms held. Those are the states that were stable in r²SCAN or might become so, and the hybrid hasn't tested any other charge. The valence-band top is the perfect cell's highest level, moved by r²SCAN's step from its k-point to the true top, and the gap of 2.2 eV is HSE06's by our DFT code. These values leave out spin–orbit coupling, which hardly changes the ground state's gap.", "Where Nb has a partly filled d or f shell, its levels are less sure, since its structures and spins are r²SCAN's, and a hybrid too can misplace such a shell.", "The remaining notes are on the crystal's structure and ground state.", "The gap in r²SCAN+rVV10 is typically 20 to 30% too narrow, by our tests."], "structure": {"cell": {"a": 3.661, "c": 11.943}, "sites": [["Sn", "2b", "1/3", "2/3", 0], ["S", "2a", 0, 0, 0.1227], ["S", "2b", "1/3", "2/3", 0.3774]], "relaxed_in": "r²SCAN+rVV10", "starting_structure": "a calculated one from the Materials Project"}, "values": {"host_band_gap_eV": 2.15, "stable_charges": [1, 0, -1], "transition_levels": [{"charges": "+1/0", "above_valence_band_eV": 1.11, "below_conduction_band_eV": 1.04}, {"charges": "0/-1", "above_valence_band_eV": 1.84, "below_conduction_band_eV": 0.31}]}, "ground_state": {"method": "r²SCAN+rVV10", "program": "our DFT code", "energy_above_hull_meV_per_atom": 0, "magnetic_order": "none"}, "notes_on_the_results": {"notes": ["As the Fermi level rises through the gap, the defect's charge goes from +1 to 0, then −1. (+1/0) lies 1.11 eV above the valence-band top and 1.04 eV below the conduction-band bottom. (0/−1) lies 1.84 eV above the valence-band top and 0.31 eV below the conduction-band bottom.", "At a charge of +1, it has 6 S at 2.35 to 2.71 Å, where Sn had 6 S at 2.57 Å, and lies 0.6 Å off the site. At a charge of 0, with one unpaired electron and 67% of the atoms' spin on one Nb, it has 6 S at 2.39 to 2.67 Å, where Sn had 6 S at 2.57 Å, and lies 0.4 Å off the site. At a charge of −1, with two unpaired electrons and 62% of the atoms' spin on one Nb, it has 6 S at 2.50 to 2.56 Å, where Sn had 6 S at 2.57 Å.", "Where a closed shell's last filled and first empty orbitals lay close in energy and were at least partly localised, our DFT code relaxed it in r²SCAN+rVV10 both without spin and as a triplet. For the charge of −1, where they lay 0.35 eV apart, the triplet was then relaxed in VASP too, and there it lies 0.17 eV lower than the closed shell, and so takes its place. Our DFT code then ran HSE06 on both spins, each held at its own structure in r²SCAN+rVV10. The higher spin's energy is VASP's for the closed shell plus our DFT code's difference, and its atoms' spins are our DFT code's, by Hirshfeld's partition. In HSE06 the triplet at −1 is 0.31 eV lower than the closed shell, and takes its place. No state with opposed spins and no net moment was sought.", "Each charge's spin was chosen in PBEsol, unless a triplet was run as above, and at a k-point that splits degenerate levels, so a higher one may be the true one. Only the nearest neighbours are listed, so longer bonds may be left out."]}, "run_times": {"this_property": ["Our DFT code, r²SCAN single point, 2 runs (6 atoms): 9 s (98 k-points) and 13 s (400 k-points) on 4 vCPUs (Intel Xeon).", "Our DFT code, r²SCAN single point with band energies, 4 runs (6 atoms): from 7 s (192 k-points, bands at 4 k-points) to 19 s (98 k-points, bands at 64 k-points) on 4 vCPUs, summing to 45 s.", "Our DFT code, HSE06 single point with band energies (6 atoms, 98 k-points, bands at 4 k-points): 38 s on 16 vCPUs (AMD EPYC).", "Our DFT code, r²SCAN DFPT Γ-point phonons, permittivity and Born charges with their ground state (6 atoms, 192 k-points, further k-points of its own for the field's response): 18 s on 16 vCPUs (AMD EPYC).", "pydefect, finite-size charge corrections, 22 runs: 2 to 4 s each on 4 vCPUs (AMD EPYC), summing to 58 s.", "Our DFT code, r²SCAN+rVV10 relaxation of a supercell's atoms, to compare its spins, 2 runs (54 atoms, 1 k-point): 1.9 min (5 steps) and 8.0 min (spin-polarised, 9 steps) on 4 vCPUs (Intel Xeon).", "Our DFT code, HSE06 single point of a supercell, to compare its spins, 2 runs (54 atoms, 1 k-point): 54 s and 4.3 min (spin-polarised) on 4 vCPUs (Intel Xeon).", "Its runs, timed or not, include those on the perfect crystal, and the semilocal search for the defect's structures."]}}